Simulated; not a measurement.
{"series": "Mn adatoms at steps of Au", "what_changes": "the step", "about": "These values are gathered from the members' own records, and the series may have further members that aren't given here. A pair of members is compared in the methods that have both. The methods disagree on it if two put it in opposite orders, each by more than any stated margin, and it's otherwise too close to tell if one is within that margin. Signs are counted likewise. A percentage is null where the mean size is within the margin. Agreement between methods doesn't show that they're right.", "quantities": [{"quantity": "barrier for hopping along the step's foot, in eV", "methods_and_checks": ["Plane-wave PAW in the DFT code. Sites and paths were searched on a learned potential that was corrected to each member's first method, and were converged in every semilocal one, while any hybrid's values are single points. The steps lie only four to six rows apart, and wider terraces weren't tried. That, the slab's thinness and its k-mesh can each move a small value by a large part of itself. A barrier for hopping is the highest saddle on the lowest route that was found from the adatom's lowest site to a copy of it, less that site's energy. Against 5 measured barriers along steps, r²SCAN+rVV10's median error is 35% (0.27 eV), and against 10 measured Ehrlich–Schwoebel barriers it is 0.15 eV (120% of their mean size), with 0.68 eV the worst. PBEsol's are 39% and 136%, and RPBE's 30% and 98%. Always guessing the median measured value would err by 18% and 0.05 eV (44%), so both miss our marks. It was noticed afterwards that one measured descent probably counts from a trap at the step's brink. Counted so, r²SCAN+rVV10's median error falls to 0.10 eV (85%), which still misses. Real steps have kinks, at which descent can be easier."], "members": [{"member": "a B step (with a triangular microfacet) of Au(111)", "note": "Its own record lists a doubt, and the adatom is only metastable on the surface.", "r²SCAN+rVV10": 0.259, "PBEsol": 0.288, "RPBE": 0.219}, {"member": "a close-packed step of Au(100)", "r²SCAN+rVV10": 0.51, "PBEsol": 0.577, "RPBE": 0.46}, {"member": "an A step (with a square microfacet) of Au(111)", "r²SCAN+rVV10": 0.504, "PBEsol": 0.573, "RPBE": 0.495}], "agreement": {"margin": 0.02, "all methods": {"on_each_member's_sign": {"agree": 3, "disagree": 0}, "on_each_pair's_order": {"agree": 2, "disagree": 0, "too_close_to_tell": 1}}, "PBEsol against r²SCAN+rVV10": {"on_each_member's_sign": {"agree": 3, "disagree": 0}, "on_each_pair's_order": {"agree": 2, "disagree": 0, "too_close_to_tell": 1}, "mean_difference": 0.055, "mean_absolute_difference_as_percent_of_the_mean_size": 13.0, "mean_absolute_difference_in_changes_between_members_as_percent_of_their_mean_size": 15.9}, "RPBE against r²SCAN+rVV10": {"on_each_member's_sign": {"agree": 3, "disagree": 0}, "on_each_pair's_order": {"agree": 2, "disagree": 0, "too_close_to_tell": 1}, "mean_difference": -0.033, "mean_absolute_difference_as_percent_of_the_mean_size": 7.8, "mean_absolute_difference_in_changes_between_members_as_percent_of_their_mean_size": 16.3}}}, {"quantity": "Ehrlich–Schwoebel barrier, by exchange, in eV", "methods_and_checks": ["Plane-wave PAW in the DFT code. Sites and paths were searched on a learned potential that was corrected to each member's first method, and were converged in every semilocal one, while any hybrid's values are single points. The steps lie only four to six rows apart, and wider terraces weren't tried. That, the slab's thinness and its k-mesh can each move a small value by a large part of itself. An Ehrlich–Schwoebel barrier is the descent's saddle less that of the terrace's hop. Against 5 measured barriers along steps, r²SCAN+rVV10's median error is 35% (0.27 eV), and against 10 measured Ehrlich–Schwoebel barriers it is 0.15 eV (120% of their mean size), with 0.68 eV the worst. PBEsol's are 39% and 136%, and RPBE's 30% and 98%. Always guessing the median measured value would err by 18% and 0.05 eV (44%), so both miss our marks. It was noticed afterwards that one measured descent probably counts from a trap at the step's brink. Counted so, r²SCAN+rVV10's median error falls to 0.10 eV (85%), which still misses. Real steps have kinks, at which descent can be easier."], "members": [{"member": "a B step (with a triangular microfacet) of Au(111)", "note": "Its own record lists a doubt, and the adatom is only metastable on the surface.", "PBEsol": -0.045, "RPBE": -0.059}, {"member": "a close-packed step of Au(100)", "r²SCAN+rVV10": -0.455, "PBEsol": -0.512, "RPBE": -0.582}, {"member": "an A step (with a square microfacet) of Au(111)", "r²SCAN+rVV10": -0.065, "PBEsol": -0.055, "RPBE": -0.134}]}, {"quantity": "energy at the step's foot, from the terrace, in eV", "methods_and_checks": ["Plane-wave PAW in the DFT code. Sites and paths were searched on a learned potential that was corrected to each member's first method, and were converged in every semilocal one, while any hybrid's values are single points. The steps lie only four to six rows apart, and wider terraces weren't tried. That, the slab's thinness and its k-mesh can each move a small value by a large part of itself. It is negative where the step's foot binds the adatom more strongly than the terrace does. It wasn't checked against measurements."], "members": [{"member": "a B step (with a triangular microfacet) of Au(111)", "note": "Its own record lists a doubt, and the adatom is only metastable on the surface.", "PBEsol": -0.753}, {"member": "a close-packed step of Au(100)", "r²SCAN+rVV10": -0.26, "PBEsol": -0.255, "RPBE": -0.19}, {"member": "an A step (with a square microfacet) of Au(111)", "r²SCAN+rVV10": -0.868, "PBEsol": -0.892, "RPBE": -0.713}]}, {"quantity": "adsorption energy at the step's foot, in eV", "methods_and_checks": ["Plane-wave PAW in the DFT code. Sites and paths were searched on a learned potential that was corrected to each member's first method, and were converged in every semilocal one, while any hybrid's values are single points. The steps lie only four to six rows apart, and wider terraces weren't tried. That, the slab's thinness and its k-mesh can each move a small value by a large part of itself. An adsorption energy is from the clean slab and the free atom, and is negative where the atom binds. Against 26 measured adsorption energies of metal atoms, nearly all on metals, r²SCAN+rVV10's median error is 26% (0.53 eV; always guessing the measured median gives 15%), and it binds too strongly in 21. That misses our mark of 10%."], "members": [{"member": "a B step (with a triangular microfacet) of Au(111)", "note": "Its own record lists a doubt, and the adatom is only metastable on the surface.", "r²SCAN+rVV10": -3.712, "PBEsol": -3.914, "RPBE": -2.872}, {"member": "a close-packed step of Au(100)", "r²SCAN+rVV10": -3.75, "PBEsol": -3.948, "RPBE": -2.923}, {"member": "an A step (with a square microfacet) of Au(111)", "r²SCAN+rVV10": -3.748, "PBEsol": -3.927, "RPBE": -2.95}], "agreement": {"margin": 0.02, "all methods": {"on_each_member's_sign": {"agree": 3, "disagree": 0}, "on_each_pair's_order": {"agree": 1, "disagree": 1, "too_close_to_tell": 1}}, "PBEsol against r²SCAN+rVV10": {"on_each_member's_sign": {"agree": 3, "disagree": 0}, "on_each_pair's_order": {"agree": 1, "disagree": 0, "too_close_to_tell": 2}, "mean_difference": -0.193, "mean_absolute_difference_as_percent_of_the_mean_size": 5.2, "mean_absolute_difference_in_changes_between_members_as_percent_of_their_mean_size": 60.5}, "RPBE against r²SCAN+rVV10": {"on_each_member's_sign": {"agree": 3, "disagree": 0}, "on_each_pair's_order": {"agree": 2, "disagree": 0, "too_close_to_tell": 1}, "mean_difference": 0.822, "mean_absolute_difference_as_percent_of_the_mean_size": 22.0, "mean_absolute_difference_in_changes_between_members_as_percent_of_their_mean_size": 110.5}}}, {"quantity": "Ehrlich–Schwoebel barrier, by a hop, in eV", "methods_and_checks": ["Plane-wave PAW in the DFT code. Sites and paths were searched on a learned potential that was corrected to each member's first method, and were converged in every semilocal one, while any hybrid's values are single points. The steps lie only four to six rows apart, and wider terraces weren't tried. That, the slab's thinness and its k-mesh can each move a small value by a large part of itself. An Ehrlich–Schwoebel barrier is the descent's saddle less that of the terrace's hop. Against 5 measured barriers along steps, r²SCAN+rVV10's median error is 35% (0.27 eV), and against 10 measured Ehrlich–Schwoebel barriers it is 0.15 eV (120% of their mean size), with 0.68 eV the worst. PBEsol's are 39% and 136%, and RPBE's 30% and 98%. Always guessing the median measured value would err by 18% and 0.05 eV (44%), so both miss our marks. It was noticed afterwards that one measured descent probably counts from a trap at the step's brink. Counted so, r²SCAN+rVV10's median error falls to 0.10 eV (85%), which still misses. Real steps have kinks, at which descent can be easier."], "members": [{"member": "a close-packed step of Au(100)", "r²SCAN+rVV10": 0.241, "PBEsol": 0.251, "RPBE": 0.159}, {"member": "an A step (with a square microfacet) of Au(111)", "r²SCAN+rVV10": 0.256, "PBEsol": 0.296, "RPBE": 0.209}], "agreement": {"margin": 0.02, "all methods": {"on_each_member's_sign": {"agree": 2, "disagree": 0}, "on_each_pair's_order": {"agree": 0, "disagree": 0, "too_close_to_tell": 1}}, "PBEsol against r²SCAN+rVV10": {"on_each_member's_sign": {"agree": 2, "disagree": 0}, "on_each_pair's_order": {"agree": 0, "disagree": 0, "too_close_to_tell": 1}, "mean_difference": 0.025, "mean_absolute_difference_as_percent_of_the_mean_size": 10.1, "mean_absolute_difference_in_changes_between_members_as_percent_of_their_mean_size": null}, "RPBE against r²SCAN+rVV10": {"on_each_member's_sign": {"agree": 2, "disagree": 0}, "on_each_pair's_order": {"agree": 0, "disagree": 0, "too_close_to_tell": 1}, "mean_difference": -0.0645, "mean_absolute_difference_as_percent_of_the_mean_size": 26.0, "mean_absolute_difference_in_changes_between_members_as_percent_of_their_mean_size": null}}}]}